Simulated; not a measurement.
{"formula": "Y2Cu4InGe3", "space_group": "P-4m2", "property": "electric field gradients and quadrupole couplings", "method": {"name": "r²SCAN", "program": "dft", "known_error": "In our tests on 74 crystals, 83 quadrupole couplings of various elements lay typically 10% from the measured ones, and within 25% four times in five, though small ones can be far off."}, "notes": ["The gradients are for atoms at rest. Vzz is the tensor's principal value of largest size. A coupling is the size of eQVzz/h, for the isotope's tabulated quadrupole moment Q (Stone, IAEA, INDC(NDS)-0833, 2021). A site's number counts its element's sites in the structure's order.", "Spin–orbit coupling is left out, which can move the gradients at and beside In. In our tests it moved some heavy elements' by next to nothing, and Bi's in Bi₂Se₃ by over half."], "caution": "Some of these results are doubtful; see the notes after them.", "values": {"sites": {"Y": {"Vzz_1e21_V_per_m2": 4.09, "asymmetry": 0.46}, "Cu1": {"Vzz_1e21_V_per_m2": -0.4, "asymmetry": 0.0, "Vzz_axis": "along c", "isotope": "63Cu", "quadrupole_coupling_size_MHz": 2.13, "highest_NQR_line_MHz": 1.06}, "Cu2": {"Vzz_1e21_V_per_m2": -0.66, "asymmetry": 0.0, "Vzz_axis": "along c", "isotope": "63Cu", "quadrupole_coupling_size_MHz": 3.49, "highest_NQR_line_MHz": 1.75}, "Cu3": {"Vzz_1e21_V_per_m2": -2.12, "asymmetry": 0.38, "Vzz_axis": "along c (towards a neighbouring Ge)", "isotope": "63Cu", "quadrupole_coupling_size_MHz": 11.3, "highest_NQR_line_MHz": 5.77}, "In": {"Vzz_1e21_V_per_m2": -12.7, "asymmetry": 0.0, "isotope": "115In", "quadrupole_coupling_size_MHz": 237, "highest_NQR_line_MHz": 39.4}, "Ge1": {"Vzz_1e21_V_per_m2": -6.24, "asymmetry": 0.0, "isotope": "73Ge", "quadrupole_coupling_size_MHz": 29.6, "highest_NQR_line_MHz": 4.93}, "Ge2": {"Vzz_1e21_V_per_m2": 0.36, "asymmetry": 0.04, "isotope": "73Ge", "quadrupole_coupling_size_MHz": 1.7, "highest_NQR_line_MHz": 0.283}}}, "structure": {"cell": {"a": 4.073, "c": 10.514}, "sites": [["Y", "2g", 0, 0.5, 0.2309], ["Cu", "1a", 0, 0, 0], ["Cu", "1b", 0.5, 0.5, 0], ["Cu", "2g", 0, 0.5, 0.649], ["In", "1c", 0.5, 0.5, 0.5], ["Ge", "1d", 0, 0, 0.5], ["Ge", "2g", 0, 0.5, 0.8711]], "relaxed_in": "r²SCAN", "starting_structure": "a calculated one from the Alexandria database"}, "ground_state": {"method": "r²SCAN", "program": "dft", "energy_above_hull_meV_per_atom": 41, "magnetic_order": "none"}, "notes_on_the_results": {"notes": ["At Cu1, a coarser mesh of k-points changes the gradient by 6%.", "By Löwdin's projections, Cu1's d orbitals hold 9.70 electrons, and dxy + dx²−y² − (dxz + dyz)/2 − dz² is +0.03, with z along the axis of Vzz; Cu2's d orbitals hold 9.70 electrons, and dxy + dx²−y² − (dxz + dyz)/2 − dz² is +0.02, with z along the axis of Vzz; Cu3's d orbitals hold 9.71 electrons, and dxy + dx²−y² − (dxz + dyz)/2 − dz² is +0.01, with z along the axis of Vzz. These counts move charge from anions to cations, so they compare only between sites with like neighbours, and to about 0.03 electron. A positive imbalance makes Vzz more positive, but uneven p orbitals, which aren't counted, often outweigh it.", "At Y, In, Ge1 and Ge2, a coarser mesh of k-points may change the gradient by up to a quarter, or by 0.04 × 10²¹ V/m² where it is small."]}, "run_times": {"this_property": ["r²SCAN single point with electric field gradients (10 atoms, 2,250 k-points): 45 s on 16 vCPUs (AMD EPYC).", "r²SCAN single point with electric field gradients (10 atoms, 1,024 k-points): 65 s on 4 vCPUs (AMD EPYC).", "r²SCAN single point (10 atoms, 486 k-points): 52 s on 4 vCPUs (AMD EPYC).", "Together these used 20 vCPU-minutes."]}}